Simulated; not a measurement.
{"formula": "CoNi4Pt7", "space_group": "P-1", "property": "Bader charges", "method": {"name": "r²SCAN, with Bader's analysis of the density", "program": "our DFT code", "known_error": "In our tests on over 100 crystals, our DFT code's and VASP's mean charges of an element differed by 0.01 e in the median, and by about 0.3 e at most, in perchlorates, where our DFT code's match a calculation with all the electrons."}, "notes": ["Sites are numbered by element in the order of the structure's list, and are given only where an element's atoms differ by 0.05 e or more.", "A Bader charge is not an oxidation state: in a salt it's usually smaller, and in an alloy it also counts how the atoms share the space.", "Our own script averages the atoms' charges, and gives any maximum of the density on a bond between two like atoms of a non-metal or metalloid to those atoms.", "Electrons between the atoms, as in an electride, count as an atom's unless the density has a maximum there.", "The values leave out spin–orbit coupling.", "The remaining notes are on the crystal's structure and ground state.", "r²SCAN puts the magnetic metals Cr, Fe and Co too low in energy beside many of their compounds, so one that has been made can seem unstable, most of all where that element is among its competing phases.", "r²SCAN can give a metal moments that are too large, or that the real one lacks, and can choose the wrong order."], "values": {"mean_charges_e": {"Co": 0.67, "Ni": 0.41, "Pt": -0.33}, "charges_of_unlike_sites_e": {"Pt1": -0.32, "Pt2": -0.34, "Pt3": -0.36, "Pt4": -0.29}, "mean_basin_volumes_Å3": {"Co": 9.8, "Ni": 10.2, "Pt": 16.1}}, "structure": {"cell": {"a": 4.676, "b": 5.344, "c": 7.074, "alpha": 78, "beta": 71.4, "gamma": 89.35}, "sites": [["Co", "1a", 0, 0, 0], ["Ni", "2i", 0.1684, 0.4157, 0.3351], ["Ni", "2i", 0.336, 0.8357, 0.6667], ["Pt", "1c", 0, 0.5, 0], ["Pt", "2i", 0.1659, 0.9165, 0.3405], ["Pt", "2i", 0.3232, 0.3342, 0.6631], ["Pt", "2i", 0.4931, 0.7506, 0.998]], "relaxed_in": "r²SCAN", "starting_structure": "a calculated one from the Alexandria database"}, "ground_state": {"method": "r²SCAN", "program": "our DFT code", "energy_above_hull_meV_per_atom": 45, "magnetic_order": "ferromagnetic"}, "run_times": {"this_property": ["Our DFT code, r²SCAN single point with Bader charges (12 atoms, 540 k-points, spin-polarised): 5.9 min on 16 vCPUs (Intel Xeon)."]}}